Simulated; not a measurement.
{"property": "capture of carriers at a defect's level", "host": "Hf₀.₅Zr₀.₅O₂ in hafnia's polar orthorhombic form, with Hf and Zr in alternate (001) planes", "formula": "HfZrO4", "space_group": "Pc", "defect": "Ga on a site of Hf next to N on a site of O", "symbol": "Ga_Hf–N_O", "level": "(+3/+2)", "lies_on": "site 1 of O's 4 kinds (1 Hf and 2 Zr at a mean 2.11 Å in the crystal)", "method": "Every value is calculated by DFT, and not measured, in our plane-wave PAW DFT code. Each is under its method's name: the screened hybrid HSE06; DD-r²SCAN, which is r²SCAN with a share of 1/ε∞ = 0.205 of unscreened exact exchange; the middle-range hybrid HISS; or plain r²SCAN, whose gap is too narrow. The cell has 144 sites, on r²SCAN's lattice, with one mean-value k-point and smooth cutoffs centred on 510 eV (HSE06 and HISS) and 540 eV (DD-r²SCAN and r²SCAN). Each charge's start came from a search of many sites, shapes and spins in r²SCAN and HSE06, on an earlier build. HSE06 relaxed those starts. To find two states that a downhill path joins, one charge's structure is then given the other charge and relaxed. Each method relaxed both states at those spins, and followed each along the line through the minima, with closed shells kept unpolarised. Lower electronic states were searched for at both minima's structures, and not at the other points. The points take a looser SCF tolerance than the default, which moved a test's energy by under 0.2 meV. Where the carrier leaves its orbital on the defect, the difference of the two curves is extended as a straight line. Levels have Kumagai and Oba's correction (Phys. Rev. B 89, 195205), and count from that method's own band edges. The ions beyond the cell are added, as a second vibration that a point charge displaces, to the relaxation energies, Huang–Rhys factors, light, barriers and cross-sections. Cross-sections follow Alkauskas, Yan and Van de Walle (Phys. Rev. B 90, 075202), on each method's anharmonic curves. All take HSE06's electron–phonon coupling with the bands within 26 meV of the edge, uncorrected for the cell's charge, and a point charge's Sommerfeld factor at HSE06's harmonic mean mass. That analysis is by our own code. There is no spin–orbit coupling, dispersion term, vibrational entropy or narrowing of the gap by vibrations.", "lab_check": {"result": "This kind missed most of the marks that were set before it was compared with measurements. Only its levels passed. The figures are HSE06's, mostly for Si, Ge and GaN, and no gate oxide or silicon nitride was checked.", "levels": "Passed in HSE06 and DD-r²SCAN, and missed in the other two. 55 of 57 were found, and missed by 0.13 eV on average (10% of the gap), and by up to 0.67. DD-r²SCAN's missed by 0.13, HISS's by 0.18 and r²SCAN's by 0.28. Differences within a host missed by 0.14 eV, which is 90% of their mean size, though those over 0.2 eV had the right sign in 93% of pairs. The only three in oxides (Ga₂O₃ and ZnO) were all about 0.4 eV too shallow (34 to 71% of their depth). HSE06's gaps of GaN and AlN are 8% too narrow, and the other hybrids' 5 to 16% too wide. Oxides' gaps may be further off.", "relaxation_energies": "Missed. 20 were too large by 0.17 eV on average (53% of the measured mean), as an offset and not a factor, and the other hybrids' were larger still. In GaN about 0.07 eV of that comes from how the measured ones are defined. Changes within a host were good to 28%, and those over 0.1 eV had the right sign in 96% of pairs. Ten phonon energies were 37% too low, largely as they leave out the ions beyond the cell.", "light": "Missed. All 16 energies were too low, by 0.45 eV on average (17%; DD-r²SCAN's missed by 12% and HISS's by 11%) and by up to 1.3 in ZnO, though changes over 0.2 eV within a host all had the right sign. Ten widths in GaN were within 11% on average, but their order was unreliable.", "cross_sections": "Missed badly. 30 of 44 got a value. The 16 that release under three times their relaxation energy were off by a median factor of 10, and by up to 10⁵. The other 14 were off by a median factor of about 6,000, and by up to 10¹⁰ or more, nearly all too low, as were all 7 at attractive centres.", "barriers": "Missed. The cross-sections' own had a value for only 11, which missed by 0.02 eV on average, or as much as their size. Of the 16 classical barriers on the curves, 8 were under 0.1 eV, and the rest were 0.12 to 2.3 eV. So a high barrier or a small cross-section here doesn't show that the real capture is slow."}, "known_error": "A random sample, of 69 levels of 25 defects, was repeated in HSE06 in a cell about twice as large, at one k-point. In gaps over 2 eV the levels moved by 0.3% of the gap on average, the relaxation energies by 1.5% of their mean and the barriers by 5% of theirs. In narrower gaps those were 1.3%, 7% and 27%, the last mostly in a few cases. Cross-sections typically moved under twofold, but at worst by over 10⁵ (in Ge). By the later, fuller set of those repeats, about one in nine distances between the minima, and one in seven Huang–Rhys factors, moved by 10% or more. Searching 26 crossings in all coordinates changed their barriers by about 20% of their mean, and lowered 5 by over 0.1 eV. In a small cell, VASP's HSE06 repeated 172 sums of the two relaxation energies to 0.3% of their mean in the wider gaps, and to 0.5% in the narrower. In one more it ended in another electronic state, and was 55% higher. A barrier that rests on an extended curve is rough. Searching 61 defects again, with three times the random moves, found a lower state at 7 of their 183 stable charges (4%).", "definitions": "Q is the mass-weighted distance along the straight line from the higher charge's minimum (x = 0) to the lower's (x = 1). A charge's relaxation energy is its energy at the other's structure above its own minimum. Its phonon energy is from the cell's curvature along Q about that minimum, and its Huang–Rhys factor counts the phonons in its relaxation. A barrier on the curves is the least classical energy at which the two states meet, with the carrier at its band's edge. Tunnelling or a crossing off the line can make a real activation energy far lower, and a repulsive centre's field adds to it. Marcus's is (released − λ)²/4λ, for the mean relaxation energy λ, where the two are within twofold. A capture is inverted if it releases more than the final charge's relaxation energy. Light's energies are vertical ones, between the level and that band's edge. They're given where they lie in the gap and both charges keep the carrier on the defect, and don't show that it glows. A width is at half height, for a Gaussian. It takes one vibration along the line for all those in the cell, and so is narrower than they would give wherever soft and stiff ones both take part. A cross-section is for direct capture by many phonons alone, into one final structure, and is the coefficient over √(3kT/m), with the density-of-states mass. It leaves out capture through excited or hydrogen-like states, other vibrations, Auger capture and light, so a real one can be far larger. The carrier is taken to be in its band, though many oxides trap holes by themselves. A host's atom between the sites, with an empty site beside it, has sometimes just swung aside by about 1 Å, with its bonds whole. A small v is a vacancy.", "notes_with_values_in_HSE06_unless_they_name_another_method": ["In this host HSE06 traps a hole with no defect, about 0.35 eV from its band's edge. So a defect binds one only by as much as its level is deeper than that.", "Some of these results are doubtful; see the notes after them."], "band_gap_eV": {"HSE06": 5.62, "DD-r²SCAN": 6.33, "HISS": 6.49, "r²SCAN": 4.47}, "level_above_valence_band_eV": {"HSE06": 2.03, "DD-r²SCAN": 2.39, "HISS": 2.59, "r²SCAN": 1.21}, "distance_between_the_minima_u½Å": {"HSE06": 2.98, "DD-r²SCAN": 2.98, "HISS": 2.95, "r²SCAN": 2.84}, "longest_move_of_an_atom_Å": {"HSE06": 0.25, "DD-r²SCAN": 0.27, "HISS": 0.28, "r²SCAN": 0.23}, "part_of_each_relaxation_energy_from_ions_beyond_the_cell_eV": 0.29, "states": [{"charge": 3, "net_spin_μB": 1, "structure_in_HSE06": "One Ga lies 0.83 Å from a 7-fold site of Hf, with 4 O at 1.83 to 1.97 Å and 1 N at 1.92 Å. One N lies between the sites, with 2 O at 1.29 to 1.34 Å and 1 Ga at 1.92 Å. A 3-fold site of O is empty, 2.64 Å from the Ga and 2.02 Å from the N. Those two atoms are 1.92 Å apart.", "relaxation_energy_eV": {"HSE06": 1.43, "DD-r²SCAN": 1.48, "HISS": 1.57, "r²SCAN": 1.24}, "phonon_energy_meV": {"HSE06": 32, "DD-r²SCAN": 33, "HISS": 34, "r²SCAN": 32}, "Huang_Rhys_factor": {"HSE06": 39.0, "DD-r²SCAN": 40.0, "HISS": 41.0, "r²SCAN": 33.0}}, {"charge": 2, "net_spin_μB": 0, "structure_in_HSE06": "One Ga lies 0.65 Å from a 7-fold site of Hf, with 4 O at 1.86 to 2.00 Å and 1 N at 1.90 Å. One N lies between the sites, with 2 O at 1.41 to 1.44 Å, 1 Ga at 1.90 Å and 1 Hf at 2.75 Å. A 3-fold site of O is empty, 2.51 Å from the Ga and 1.83 Å from the N. Those two atoms are 1.90 Å apart.", "relaxation_energy_eV": {"HSE06": 1.45, "DD-r²SCAN": 1.5, "HISS": 1.58, "r²SCAN": 1.3}, "phonon_energy_meV": {"HSE06": 35, "DD-r²SCAN": 35, "HISS": 37, "r²SCAN": 33}, "Huang_Rhys_factor": {"HSE06": 37.0, "DD-r²SCAN": 38.0, "HISS": 38.0, "r²SCAN": 34.0}}], "electron_capture": {"reaction": "Ga_Hf–N_O(+3) + e⁻ → Ga_Hf–N_O(+2)", "centre": "attractive", "energy_released_eV": {"HSE06": 3.59, "DD-r²SCAN": 3.94, "HISS": 3.91, "r²SCAN": 3.25}, "Marcus's_barrier_eV": {"HSE06": 0.81, "DD-r²SCAN": 1.01, "HISS": 0.87, "r²SCAN": 0.77}, "emitted_light_eV": {"HSE06": 2.14, "DD-r²SCAN": 2.44, "HISS": 2.33, "r²SCAN": 1.95}, "its_width_at_0_K_eV": {"HSE06": 0.57, "DD-r²SCAN": 0.58, "HISS": 0.6, "r²SCAN": 0.54}, "absorbed_light_that_frees_the_carrier_eV": {"HSE06": 5.02, "DD-r²SCAN": 5.42, "HISS": 5.47}, "doubts_on_the_cross_section": "An attractive centre often captures much faster through its hydrogen-like states.", "direct_multiphonon_cross_section_at_300_K_cm²": {"HSE06": 2.1e-23, "DD-r²SCAN": "under 1e-24", "HISS": 3.4e-24, "r²SCAN": 2.1e-22}, "in_HSE06": {"coupling_eV_per_u½Å": 0.0087, "coupling_taken_at": "Ga_Hf–N_O(+2)", "Sommerfeld_factor_at_300_K": 28.0, "coefficient_at_300_K_cm³_per_s": 1.8e-16, "cross_section_cm²": {"150 K": 1.1e-24, "450 K": 4.8e-22}, "its_activation_energy_near_300_K_eV": 0.17}}, "hole_capture": {"reaction": "Ga_Hf–N_O(+2) + h⁺ → Ga_Hf–N_O(+3)", "centre": "repulsive", "energy_released_eV": {"HSE06": 2.03, "DD-r²SCAN": 2.39, "HISS": 2.59, "r²SCAN": 1.21}, "barrier_on_the_curves_eV": {"HSE06": 0.07, "r²SCAN": 0.0}, "Marcus's_barrier_eV": {"HSE06": 0.06, "DD-r²SCAN": 0.14, "HISS": 0.16, "r²SCAN": 0.0}, "emitted_light_eV": {"HSE06": 0.6, "DD-r²SCAN": 0.91, "HISS": 1.02}, "its_width_at_0_K_eV": {"DD-r²SCAN": 0.58, "HISS": 0.61}, "absorbed_light_that_frees_the_carrier_eV": {"HSE06": 3.47, "DD-r²SCAN": 3.89, "HISS": 4.17, "r²SCAN": 2.51}, "direct_multiphonon_cross_section_at_300_K_cm²": {"HSE06": 3.4e-21, "DD-r²SCAN": 5.8e-22, "HISS": 3.3e-22}, "its_range_among_the_hybrids_in_decades": 1.0, "in_HSE06": {"coupling_eV_per_u½Å": 0.0079, "coupling_taken_at": "Ga_Hf–N_O(+2)", "Sommerfeld_factor_at_300_K": 0.00048, "coefficient_at_300_K_cm³_per_s": 2.5e-14, "cross_section_cm²": {"150 K": 1.7e-22, "450 K": 1.6e-20}, "its_activation_energy_near_300_K_eV": 0.1}}, "agreement_between_methods": {"the_level_lies": {"in the gap's lower half": "HSE06, DD-r²SCAN, HISS and r²SCAN"}, "the_lower_barrier_on_the_curves_is": {"the hole's": "HSE06, DD-r²SCAN, HISS and r²SCAN"}, "the_electron's_capture_is": {"inverted": "HSE06, DD-r²SCAN, HISS and r²SCAN"}, "the_hole's_capture_is": {"inverted": "HSE06, DD-r²SCAN and HISS", "not inverted": "r²SCAN"}, "range_of_λ_among_the_hybrids_as_percent_of_its_mean": 9}, "atoms_in_HSE06": {"orbital_that_takes_the_carrier": "By Löwdin's projections at x = 0.5 and one k-point, which can make like atoms differ, it has 45% on N1 (mostly p), 24% on O1 (mostly p) and 9% on O2 (mostly p), and 1% on the half of the atoms that is furthest from the defect.", "bonds_and_near_distances_that_change_most_Å_from_+3_to_+2": ["Hf1–N1 2.980 → 2.746", "O1–Hf2 2.426 → 2.280", "O1–N1 1.289 → 1.413", "Zr3–O2 2.365 → 2.258", "O2–N1 1.340 → 1.440", "Zr4–O11 2.235 → 2.155"], "columns": "atom | place at x = 0, in Å from the defect's middle | move to x = 1, in Å | moments at x = 0 and 1, in μB | Bader charges likewise", "nearest_atoms": ["Ga1 | -0.35 -1.23 -0.54 | 0.01 0.18 0.00 | 0.04 0.00 | 1.99 1.96", "N1 | 0.08 0.64 -0.74 | 0.06 0.15 0.20 | 0.47 0.00 | 0.15 -0.21", "O1 | -0.84 1.36 -1.27 | -0.07 0.04 0.01 | 0.26 0.00 | -0.77 -0.93", "O2 | 1.30 0.78 -1.28 | 0.04 0.00 -0.07 | 0.12 0.00 | -0.86 -0.94", "O4 | 0.85 -1.84 -1.83 | -0.03 0.02 0.02 | 0.01 0.00 | -1.38 -1.38", "O5 | 1.02 -1.67 0.76 | 0.00 0.00 0.00 | 0.00 0.00 | -1.39 -1.39", "Zr1 | -0.67 2.47 2.10 | 0.04 -0.03 -0.04 | 0.01 0.00 | 2.71 2.72", "Zr2 | 2.21 -0.49 2.05 | -0.01 -0.01 0.00 | 0.00 0.00 | 2.72 2.71", "O10 | -1.10 -3.73 -1.22 | -0.03 -0.04 -0.03 | 0.00 0.00 | -1.38 -1.38", "O11 | 0.94 3.22 0.76 | 0.04 0.10 0.02 | 0.00 0.00 | -1.40 -1.39", "Hf1 | 2.45 2.43 -0.51 | -0.07 -0.05 0.01 | 0.01 0.00 | 2.78 2.78", "Zr3 | 2.07 -0.45 -3.15 | -0.04 0.01 0.03 | 0.02 0.00 | 2.75 2.75", "Hf2 | -2.92 2.32 -0.48 | 0.06 -0.02 -0.03 | 0.01 0.00 | 2.79 2.79", "Zr4 | 2.03 4.69 2.04 | 0.02 0.01 0.00 | 0.00 0.00 | 2.75 2.75"]}, "curves_in_HSE06": {"columns": "x | Q in u½Å | the cell's energy in eV above its own minimum, of Ga_Hf–N_O(+3) | of Ga_Hf–N_O(+2). Brackets mark a point that the curve leaves out, as one charge's electrons are changing their state there or before it, and a dash one that wasn't obtained.", "points": ["-1.67 | -4.97 | 2.587 | (6.067)", "-1.19 | -3.54 | 1.378 | 4.474", "-0.75 | -2.24 | 0.583 | 3.132", "-0.35 | -1.05 | 0.132 | 2.005", "0.00 | 0.00 | 0.000 | 1.161", "0.25 | 0.74 | 0.070 | 0.675", "0.50 | 1.49 | 0.283 | 0.308", "0.75 | 2.23 | 0.642 | 0.079", "1.00 | 2.98 | 1.142 | 0.000", "1.34 | 3.98 | 2.016 | 0.145", "1.68 | 5.00 | (2.968) | 0.602", "2.04 | 6.06 | – | 1.397", "2.41 | 7.19 | – | 2.592"]}, "host_crystal": {"primitive_cell_Å": ["0.0000 5.0511 0.0000", "-0.0077 0.0000 5.0781", "5.2654 0.0000 -0.0080"], "supercell_matrix": [[-2, 1, -1], [1, -2, -1], [-1, -2, 1]], "nearest_image_Å": 12.5, "means_over_directions_in_r²SCAN": {"optical_permittivity": 4.88, "static_permittivity": 23.6, "mean_longitudinal_optical_phonon_meV": 83}, "masses_of_one_band_and_valley_in_HSE06": {"electron": {"density_of_states": 1.8, "harmonic_mean": 1.8}, "hole": {"density_of_states": 2.5, "harmonic_mean": 1.7}}}, "notes_on_the_results": {"notes_with_values_in_HSE06_unless_they_name_another_method": ["In Ga_Hf–N_O(+3), N has left its site.", "This Ga_Hf–N_O(+2) lies 0.08 eV above the lowest that was found at that charge, which lies on site 4 of O's 4 kinds (2 Hf and 2 Zr at a mean 2.19 Å in the crystal). The level between the two charges' lowest states, which needs a change of site, is at 1.94 eV from the valence band's edge.", "In Ga_Hf–N_O(+2), N has left its site."]}, "run_times": ["HSE06 relaxation and search for lower electronic states in our DFT code, 4 runs (144 atoms): 30 to 40 s each on one H100.", "HSE06 in our DFT code: both charges' relaxations, the points of both curves, and the searches for lower electronic states (144 atoms): 207 s on one H100.", "HSE06 relaxation of the perfect supercell, and band edges in the primitive cell, in our DFT code (144 atoms): 24 s on one H200.", "HSE06 electron–phonon couplings with the band edges in our DFT code (144 atoms): 135 s on one H100.", "DD-r²SCAN in our DFT code: both charges' relaxations, the points of both curves, and the searches for lower electronic states (144 atoms): 240 s on one H100.", "DD-r²SCAN relaxation of the perfect supercell, and band edges in the primitive cell, in our DFT code (144 atoms): 24 s on one H200.", "HISS in our DFT code: both charges' relaxations, the points of both curves, and the searches for lower electronic states (144 atoms): 433 s on one H100.", "HISS relaxation of the perfect supercell, and band edges in the primitive cell, in our DFT code (144 atoms): 34 s on one H200.", "r²SCAN in our DFT code: both charges' relaxations, the points of both curves, and the searches for lower electronic states (144 atoms): 1,078 s on 32 vCPUs (AMD EPYC 9755).", "r²SCAN relaxation of the perfect supercell, and band edges in the primitive cell, in our DFT code (144 atoms): 17 s on 32 vCPUs (AMD EPYC)."]}